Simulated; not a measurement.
{"formula": "PdO2", "space_group": "P4_2/mnm", "property": "magnetic ground state among collinear orders", "method": {"name": "r²SCAN", "program": "dft", "known_error": "On oxides and halides that come out as metals without a U in our tests, it told rightly whether a magnet has a net moment or is an antiferromagnet in 25 of 44, and gave moments to 32 of 38 that have no magnetic order."}, "notes": ["The moments are spins alone, and a site's is that within a sphere whose radius is about 0.4 of its atom's shortest bond.", "A real form can lie above another if it is made at high pressure or temperature. DFT can also misrank two forms, as r²SCAN puts rutile above anatase, and hcp Co above bcc.", "Without a U, r²SCAN can turn an insulating oxide or halide with moments into a metal.", "r²SCAN can give a metal moments that are too large, or that the real one lacks, and can choose the wrong order."], "caution": "Some of these results are doubtful; see the notes after them.", "values": {"magnetic_order": "ferromagnetic", "kind_of_order_is_decided_in_this_method": false, "net_moment_μB_per_formula_unit": 0.14, "magnetisation_T": 0.049, "site_moments_μB": {"Pd": 0.05, "O": 0.04}, "spin_polarisation_at_fermi_level_percent": -29, "list_of_orders": [{"order": "parallel spins", "energy_meV_per_magnetic_atom": 0}, {"order": "no moments", "energy_meV_per_magnetic_atom": 0.1}]}, "structure": {"cell": {"a": 4.523, "c": 3.137}, "sites": [["Pd", "2a", 0, 0, 0], ["O", "4f", 0.3081, 0.3081, 0]], "relaxed_in": "r²SCAN", "starting_structure": "a calculated one from the Materials Project"}, "ground_state": {"method": "r²SCAN", "program": "dft", "energy_above_hull_meV_per_atom": 47}, "notes_on_the_results": {"notes": ["By their coarse meshes of k-points, the list's energies can be several meV off.", "The polarisation is averaged over about 0.1 eV, and is negative since it favours the minority spin.", "The crystal lies 47 meV per atom above another structure of this formula, one built by analogy with a form of PtO₂, in space group Pnnm.", "The magnetic order is undecided, since the lowest states are too close to rank with confidence. The values are for one of them.", "This is the lowest state found from seven collinear starts. The list's distances and energies, per Pd, are from rougher runs with fewer k-points, on the structure relaxed from parallel spins. With the full k-points, and relaxed only where that promised a gain, the best other state lies 0.3 meV per Pd higher."]}}